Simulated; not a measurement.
{"formula": "Ca2RhGa", "space_group": "P2_1/m", "property": "electric field gradients and quadrupole couplings", "method": {"name": "r²SCAN", "program": "dft", "known_error": "In our tests on 74 crystals, 83 quadrupole couplings of various elements lay typically 10% from the measured ones, and within 25% four times in five, though small ones can be far off."}, "notes": ["The gradients are for atoms at rest. Vzz is the tensor's principal value of largest size. A coupling is the size of eQVzz/h, for the isotope's tabulated quadrupole moment Q (Stone, IAEA, INDC(NDS)-0833, 2021). A site's number counts its element's sites in the structure's order."], "caution": "Some of these results are doubtful; see the notes after them.", "structure": {"cell": {"a": 5.868, "b": 4.176, "c": 8.408, "beta": 107.7}, "sites": [["Ca", "2e", 0.2024, 0.25, 0.4259], ["Ca", "2e", 0.7275, 0.25, 0.9312], ["Rh", "2e", 0.1671, 0.25, 0.7777], ["Ga", "2e", 0.6572, 0.25, 0.2779]], "relaxed_in": "r²SCAN", "starting_structure": "a calculated one from the Alexandria database"}, "values": {"sites": {"Ca1": {"Vzz_1e21_V_per_m2": -1.32, "asymmetry": 0.21, "isotope": "43Ca", "quadrupole_coupling_size_MHz": 1.3, "highest_NQR_line_MHz": 0.278}, "Ca2": {"Vzz_1e21_V_per_m2": 1.39, "asymmetry": 0.58, "isotope": "43Ca", "quadrupole_coupling_size_MHz": 1.37, "highest_NQR_line_MHz": 0.283}, "Rh": {"Vzz_1e21_V_per_m2": 3.92, "asymmetry": 0.76}, "Ga": {"Vzz_1e21_V_per_m2": 10.7, "asymmetry": 0.26, "Vzz_axis": "at 90° to its shortest bond (to Rh)", "isotope": "69Ga", "quadrupole_coupling_size_MHz": 44.4, "highest_NQR_line_MHz": 22.5}}}, "ground_state": {"method": "r²SCAN", "program": "dft", "energy_above_hull_meV_per_atom": 39, "magnetic_order": "none"}, "notes_on_the_results": {"notes": ["By Löwdin's projections, Ga's p orbital along the axis of Vzz holds 0.75 electrons, and the two across it 0.88 each on average. These counts move charge from anions to cations, so they compare only between sites with like neighbours, and to about 0.03 electron. In our tests an imbalance of under 0.2 electron followed the gradient poorly.", "At Ca1, Ca2 and Rh, a coarser mesh of k-points may change the gradient by up to a quarter, or by 0.04 × 10²¹ V/m² where it is small."]}, "run_times": {"this_property": ["r²SCAN single point with electric field gradients, 2 runs (8 atoms): 15 s (968 k-points) and 30 s (1,960 k-points) on 16 vCPUs (AMD EPYC).", "r²SCAN single point (8 atoms, 420 k-points): 15 s on 16 vCPUs (AMD EPYC).", "Together these used 16 vCPU-minutes."]}}